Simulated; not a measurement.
{"formula": "AgHg2InSe4", "space_group": "Cm", "property": "Seebeck coefficient against doping and temperature", "of": {"carriers": "electrons"}, "method": {"name": "Boltzmann equation at a constant relaxation time, on HSE06's bands with spin–orbit coupling, as our own script fitted them to its levels and r²SCAN's", "program": "The DFT code and BoltzTraP2 26.3.1", "known_error": "In our tests on five undoped semimetals at 300 K, it had the wrong sign in two, and missed the measured coefficients by 8 to 79 μV/K, while it gave another, Fe₂VAl, a false gap of about 1 eV. In later tests with the DFT code on ScAs and WSi₂, whose bands overlap by over 1 eV, it had the right signs, and missed their small coefficients by up to 7 μV/K. In our tests on 16 doped crystals with gaps under 1 eV in r²SCAN, it missed 66 measured coefficients by 20 μV/K in the median, and nine in ten by under 70."}, "notes": ["BoltzTraP2 interpolated the bands from 261 k-points that symmetry leaves distinct, and misses further points near the edges by about 2 meV.", "The undoped values hang on the gap, and the coefficient above all on the assumption that electrons and holes have the same relaxation time. At 300 K they hold only for a perfect crystal, since a real one's defects can outnumber so few carriers.", "Each mass is that of one parabolic band with as many electrons and the same conductivity or Seebeck coefficient. Those are of the electrons alone, and count the undoped crystal's own among them.", "The values without an axis are for grains of all orientations side by side. In so low a symmetry the axes are the conductivity's principal ones, which are found anew at each doping and temperature.", "While one sign of carrier conducts, the coefficient depends on how the relaxation time changes with energy, and not on its length. The second set of values has scattering in proportion to the density of states, which in doped crystals missed measurements by more, nearly always falling short, and sometimes had the wrong sign.", "Doping only moves the Fermi level in the static crystal's bands, which is crude at 10²¹ per cm³. Phonon drag and polarons are left out, and whether the crystal can be so doped or so heated isn't calculated.", "The remaining notes are on the crystal's structure and ground state.", "r²SCAN+rVV10 puts Cu's and Ag's filled d levels too high, so such a compound's gap is typically 0.6 to 1.1 eV too narrow, and can close."], "caution": "Some of these results are doubtful; see the notes after them.", "values": {"net_doping_per_cm3": [1e+18, 1e+19, 1e+20, 1e+21], "seebeck_coefficient_microvolt_per_K": {"300 K": [-139, -49, null, null], "600 K": [-172, -94, null, null], "900 K": [-129, -126, null, null]}, "seebeck_coefficient_with_scattering_by_density_of_states_microvolt_per_K": {"300 K": [-100, -10, null, null], "600 K": [-136, -28, null, null], "900 K": [-108, -52, null, null]}, "seebeck_coefficient_by_axis_microvolt_per_K": {"best conducting": {"300 K": [-125, -48, null, null], "600 K": [-139, -89, null, null], "900 K": [-71, -113, null, null]}, "second": {"300 K": [-147, -54, null, null], "600 K": [-197, -102, null, null], "900 K": [-178, -138, null, null]}, "third": {"300 K": [-152, -43, null, null], "600 K": [-196, -90, null, null], "900 K": [-163, -129, null, null]}}, "conductivity_over_relaxation_time_1e18_per_ohm_m_s": {"300 K": [0.46, 2.8, null, null], "600 K": [0.53, 2.7, null, null], "900 K": [1.2, 2.6, null, null]}, "conductivity_over_relaxation_time_by_axis_1e18_per_ohm_m_s": {"best conducting": {"300 K": [0.6, 3.2, null, null], "600 K": [0.66, 3.0, null, null], "900 K": [1.5, 3.0, null, null]}, "second": {"300 K": [0.4, 2.7, null, null], "600 K": [0.47, 2.7, null, null], "900 K": [1.1, 2.6, null, null]}, "third": {"300 K": [0.37, 2.4, null, null], "600 K": [0.46, 2.4, null, null], "900 K": [1.0, 2.3, null, null]}}, "undoped_seebeck_coefficient_microvolt_per_K": {"300 K": -276, "600 K": -155, "900 K": -120}, "undoped_seebeck_coefficient_with_scattering_by_density_of_states_microvolt_per_K": {"300 K": -403, "600 K": -180, "900 K": -117}, "undoped_seebeck_coefficient_by_axis_microvolt_per_K": {"best conducting": {"300 K": -182, "600 K": -84, "900 K": -51}, "second": {"300 K": -376, "600 K": -214, "900 K": -180}, "third": {"300 K": -360, "600 K": -212, "900 K": -163}}, "undoped_conductivity_over_relaxation_time_1e18_per_ohm_m_s": {"300 K": 0.015, "600 K": 0.34, "900 K": 1.1}, "undoped_conductivity_over_relaxation_time_by_axis_1e18_per_ohm_m_s": {"best conducting": {"300 K": 0.022, "600 K": 0.46, "900 K": 1.4}, "second": {"300 K": 0.012, "600 K": 0.29, "900 K": 0.99}, "third": {"300 K": 0.011, "600 K": 0.28, "900 K": 0.93}}, "undoped_carriers_of_each_sign_per_cm3": {"300 K": 2.7e+16, "600 K": 8e+17, "900 K": 3.4e+18}, "fermi_level_above_the_conduction_band_bottom_eV": {"300 K": [0.04, 0.21, null, null], "600 K": [0.02, 0.2, null, null], "900 K": [0.05, 0.17, null, null]}, "conductivity_mass_in_electron_masses": {"300 K": [0.061, 0.1, null, null], "600 K": [0.077, 0.1, null, null], "900 K": [0.098, 0.11, null, null]}, "seebeck_mass_in_electron_masses": {"300 K": [0.055, 0.076, null, null], "600 K": [0.061, 0.078, null, null], "900 K": [0.073, 0.083, null, null]}, "highest_power_factor_over_relaxation_time_1e10_W_per_m_K2_s": {"300 K": 0.91, "600 K": 2.4, "900 K": 4.6}, "doping_at_that_power_factor_per_cm3": {"300 K": 7e+17, "600 K": 1e+19, "900 K": 2e+19}, "seebeck_coefficient_at_that_power_factor_microvolt_per_K": {"300 K": -169, "600 K": -90, "900 K": -99}, "with_a_coefficient_of_at_least_100_microvolt_per_K": {"highest_power_factor_over_relaxation_time_1e10_W_per_m_K2_s": {"600 K": 2.3, "900 K": 4.6}, "doping_at_that_power_factor_per_cm3": {"600 K": 8e+18, "900 K": 2e+19}, "seebeck_coefficient_at_that_power_factor_microvolt_per_K": {"600 K": -101, "900 K": -100}}, "gap_of_these_bands_eV": 0.23}, "structure": {"cell": {"a": 15.786, "b": 4.29, "c": 7.438, "beta": 116.58}, "sites": [["Ag", "2a", 0, 0, 0], ["Hg", "2a", 0.2285, 0, 0.8406], ["Hg", "2a", 0.7594, 0, 0.4211], ["In", "2a", 0.4927, 0, 0.4447], ["Se", "2a", 0.0417, 0, 0.6841], ["Se", "2a", 0.3079, 0, 0.2674], ["Se", "2a", 0.57, 0, 0.2079], ["Se", "2a", 0.8151, 0, 0.8065]], "relaxed_in": "r²SCAN+rVV10", "starting_structure": "a calculated one, made by putting other elements into a structure from the Materials Project or the Crystallography Open Database and relaxing it with the learned potential PET-OMat"}, "ground_state": {"method": "r²SCAN+rVV10", "program": "dft", "energy_above_hull_meV_per_atom": 29, "magnetic_order": "none"}, "notes_on_the_results": {"notes": ["The bands are r²SCAN's, corrected by a fit to HSE06's own levels at 49 k-points. Near the edges the fit misses a point that is left out of it by about 14 meV, on average.", "The bands have a gap of 0.23 eV, against a gap of 0.01 eV in r²SCAN with spin–orbit coupling. HSE06 was made self-consistent on a thin k-mesh, which can widen a narrow gap by about 0.05 eV.", "Within 0.3 eV of their bottom, the conduction bands have minima at Γ (one valley). Near the valence band's top the fit misses one of HSE06's own levels by 27 meV.", "If the real crystal has a gap, even HSE06 may leave it too narrow or closed, since the structure was relaxed without one, which can move the bonds that set it.", "The undoped crystal's own electrons and holes change the coefficient by 10 μV/K or more up to 10¹⁸ per cm³ at 600 K and up to 10¹⁸ at 900 K, and the second set's often at heavier doping and lower temperature too. Those values hang on the gap, and on giving electrons and holes the same relaxation time.", "A null Seebeck coefficient at one doping is where the Fermi level would lie over 0.5 eV beyond the gap, which wasn't calculated.", "The highest power factor is sought among the dopings of 10¹⁷ to 10²¹ per cm³ that give the coefficient the carriers' own sign, and leave the Fermi level within 0.5 eV of the gap. At 600 and 900 K its coefficient is under 100 μV/K in size, so the carriers' own conduction of heat would leave a poor thermoelectric."]}, "run_times": {"this_property": ["r²SCAN single point, 2 runs (8 atoms): 12 s (48 k-points) and 27 s (200 k-points) on 4 vCPUs (AMD EPYC).", "r²SCAN single point (8 atoms, 432 k-points): 18 s on 16 vCPUs (AMD EPYC).", "r²SCAN single point with band energies (8 atoms, 192 k-points, bands at 283 k-points): 22 s on 16 vCPUs (AMD EPYC).", "r²SCAN single point with band energies, 2 runs (8 atoms, 192 k-points): 32 s (bands at 16 k-points) and 34 s (bands at 22 k-points) on 4 vCPUs (AMD EPYC).", "r²SCAN+SOC single point with band energies, 7 runs (8 atoms, 240 k-points): from 36 s (bands at 58 k-points) to 66 s (bands at 70 k-points) on 16 vCPUs, summing to 6.0 min.", "Gaussian-process model of a hybrid's correction to the bands, 4 runs: 2 to 3 s each on 4 vCPUs (AMD EPYC), summing to 10 s.", "HSE06+SOC single point with band energies, 3 runs (8 atoms, 16 k-points, light settings): from 2.1 min (bands at 12 k-points) to 2.8 min (bands at 18 k-points) on 16 vCPUs (AMD EPYC), summing to 7.4 min.", "BoltzTraP2, band interpolation and Boltzmann transport (8 atoms, 12 bands, 261 irreducible k-points): 31 s on 4 vCPUs (AMD EPYC).", "BoltzTraP2, band interpolation and search for valleys (8 atoms, 12 bands, 261 irreducible k-points): 22 s on 4 vCPUs (AMD EPYC).", "Together these used 4.0 vCPU-hours."]}}